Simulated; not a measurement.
{"formula": "CaMn2Ge2", "space_group": "I4/mmm", "property": "orbital make-up of the electronic states", "method": {"name": "r²SCAN, with Löwdin's projections of the states", "program": "our DFT code", "known_error": "In our tests on 61 crystals, our DFT code and VASP agreed within 0.05 eV on a centre and 1 point on a share nine times in ten, but another choice of orbitals often changes a share by 10 to 60% of itself, and typically moves a centre by 0.1 eV, or by 0.3 for an early metal's d and 0.7 for a metal's p."}, "notes": ["Our DFT code projects the states on free atoms' orbitals, made orthogonal by Löwdin's method, and our own script averages over energy, so counts and shares are approximate.", "A shell's centre is the mean energy of the middle 80% of its filled states, over all its element's atoms, and its marks are the means around their 10% and 90% points. Its count includes its share of the bonds, so a formally empty shell has one too.", "Energies are from the Fermi level, and states are counted down to −12 eV, or −17 for Ge 4s and Ge 4p. A shell may have gaps between its marks, so its centre is a mean and needn't be a level. Weight in a distant band can pull a mark far out, and the centre too.", "Densities of states are of both spins, and are converged to about 5%, except beside narrow peaks and in dips. Those at the Fermi level are averaged over about 0.1 eV, so beside a steep edge they take in its tail.", "The rest of the states lies in shells that aren't named, such as most elements' outer s, or in no orbital, as between the atoms. Most metals' empty p shells aren't projected on, so their neighbours' counts and shares take in part of that weight.", "The empty d shell of Ca is projected on for the shares, and not for the counts.", "The d shell of Ca is wide enough to take in part of the neighbours' states, so its weight at the Fermi level can be too high.", "The remaining notes are on the crystal's structure and ground state.", "r²SCAN can give a metal moments that are too large, or that the real one lacks, and can choose the wrong order.", "r²SCAN's large moments on Mn made several metals' volumes over 5% too large in our tests."], "values": {"filled_shells": {"Mn 3d": {"electrons_per_atom": 5.6, "centre_eV": -3.23, "lower_mark_eV": -4.4, "upper_mark_eV": -1.3}, "Ge 4s": {"electrons_per_atom": 1.5, "centre_eV": -9.15, "lower_mark_eV": -10.6, "upper_mark_eV": -4.8}, "Ge 4p": {"electrons_per_atom": 3.7, "centre_eV": -3.02, "lower_mark_eV": -5.7, "upper_mark_eV": -1.1}}, "states_at_the_fermi_level_per_eV_per_atom": 0.25, "mean_states_per_eV_per_atom_in_ranges_from_the_fermi_level": {"−1.5 to 0 eV": 0.41, "−0.3 to 0 eV": 0.22, "0 to 0.3 eV": 0.44, "0 to 1.5 eV": 0.61}, "shares_at_the_fermi_level_percent": {"Mn 3d": 55, "Ge 4p": 21, "Ca 3d": 10, "Ge 4s": 3, "the rest": 12}, "states_at_the_fermi_level_per_eV_per_atom_of_its_element": {"Ca 3d": 0.12, "Mn 3d": 0.34, "Ge 4s": 0.016, "Ge 4p": 0.13}}, "structure": {"cell": {"a": 4.189, "c": 10.768}, "sites": [["Ca", "2a", 0, 0, 0], ["Mn", "4d", 0, 0.5, 0.25], ["Ge", "4e", 0, 0, 0.3826]], "relaxed_in": "r²SCAN", "starting_structure": "a measured one from the Crystallography Open Database"}, "ground_state": {"method": "r²SCAN", "program": "our DFT code", "energy_above_hull_meV_per_atom": 0, "magnetic_order": "antiferromagnetic"}, "notes_on_the_results": {"notes": ["Within 1.5 eV of the Fermi level the density of states, per eV and atom and averaged over about 0.1 eV, is highest (1.60) at the upper end of that range. Within 1.5 eV of the Fermi level it is lowest (0.21) at −0.10 eV."]}, "run_times": {"this_property": ["Our DFT code, r²SCAN single point with density of states, 2 runs (5 atoms, 9×9×9 k-mesh, 17×17×17 k-mesh for the density of states, spin-polarised): 20 to 35 s each on 16 vCPUs.", "Of these, the runs added for the analysis of the shells used 9.3 vCPU-minutes.", "Of these, the runs added for the analysis of the Fermi level used 5.3 vCPU-minutes."]}}